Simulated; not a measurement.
{"formula": "PtRh2Te6", "space_group": "P-31m", "property": "optical response and colour of a metal", "method": {"name": "r²SCAN+rVV10", "program": "dft", "known_error": "In our tests on 21 metals, its reflectance near 633 nm missed the measured one by 4 percentage points in the median, but by 19 to 28 in copper, TiN and AuAl₂, and in an earlier test by 38 in VN."}, "notes": ["The spectrum is that of independent particles, without local fields or spin–orbit coupling. The free electrons' damping isn't calculated, but taken as 0.1 eV. The transitions between bands are smeared by 0.1 eV, and their lifetimes, which would smooth peaks and dips, are left out.", "A reflectance is a flat surface's at normal incidence, and the colour is that of its mirror reflection in daylight. They and ε are means over polarisations. The film is free-standing and has that mean ε, and the sunlight is AM1.5G. The sphere is far smaller than the wavelength, and a value for a range is a mean over photon energy.", "Local fields would change ε most for light polarised perpendicular to its layers.", "The lowest plasmon is taken as the first energy at which ε₁ rises through zero with an ε₂ under 2, or under 5 if that zero is sharp. The strongest peak of energy loss can lie far higher. Over 8 eV ε₁ often grazes zero, so the plasmon can be many eV wide, and another zero could have counted. Its energy hasn't been tested against measurement."], "values": {"unscreened_plasma_energy_of_free_electrons_eV": 4.72, "least_unscreened_plasma_energy_over_polarisations_eV": 3.9, "polarisation_of_plasmon_and_onset": "across c", "lowest_plasmon_eV": 18.99, "interband_onset_eV": null, "reflectance_percent": {"450 nm": 58, "550 nm": 57, "633 nm": 56, "650 nm": 57}, "permittivity_at_633_nm": {"ε1": -0.28, "ε2": 22}, "interband_ε2": {"0.5 eV": 20, "0.75 eV": 26, "1 eV": 26, "1.25 eV": 26, "1.5 eV": 25, "2 eV": 21, "3 eV": 13, "5 eV": 5.6}, "plasmonic_quality_−ε1/ε2_at_633_nm": 0.01, "colour_CIELAB": {"L*": 80, "a*": 0, "b*": -1, "C*": 1}, "sunlight_absorbed_by_an_opaque_piece_percent": 42, "daylight_through_a_10_nm_film_percent": 21, "width_of_hyperbolic_range_eV": 0.0, "absorption_of_a_small_sphere_in_water_um2_per_um3": {"400 to 700 nm": 14, "700 to 1350 nm": 5.0}, "mean_interband_ε2_from_800_to_2500_nm": 25}, "structure": {"cell": {"a": 6.893, "c": 5.322}, "sites": [["Pt", "1a", 0, 0, 0], ["Rh", "2c", "1/3", "2/3", 0], ["Te", "6k", 0.3383, 0, 0.2529]], "relaxed_in": "r²SCAN+rVV10", "starting_structure": "a calculated one from the Alexandria database"}, "ground_state": {"method": "r²SCAN+rVV10", "program": "dft", "energy_above_hull_meV_per_atom": 12, "magnetic_order": "none"}, "notes_on_the_results": {"notes": ["The free electrons' plasma energy is 4.72 eV (5.1 across c and 3.9 along c). The plasmon is given for light polarised across c, where the crystal conducts best. That polarisation's ε₁ first rises through zero at 5.37 eV, but with an ε₂ of 4.8 that is too damped to count as a plasmon. With such a loss a zero counts only if its width is under a fifth of its energy, and this one's width is more than that energy. The lowest zero that is sharp, or has little loss, is the plasmon at 18.99 eV.", "Up to 8 eV, the mean ε₂ of the transitions between bands has local peaks of 28 at 0.9 eV and 5.9 at 7.0 eV. For light polarised across c, the ε₂ of the transitions between bands is already over 1 at 0.3 eV, the lowest energy that is looked at, so no onset is given. A clear window, in which it stays under 1 just above the plasmon, is looked for only where the plasmon lies under 5 eV.", "At 633 nm, by axis, ε is −4.0 + 22i across c and 7.1 + 21i along c. Depending on the polarisation, it reflects 59% across c and 51% along c, a contrast of 8 points.", "The absorption of a small sphere of it in water has no strong, clear peak between 0.5 and 5 eV, but rises to 85 μm² per μm³ by 5 eV. The sphere's plasmon needs ε₁ near −3.5 and a small ε₂.", "From 0.73 eV to 2.53 eV, ε₁ is negative for one polarisation and positive for another, and that is the widest of several such stretches. But to count as hyperbolic it has to be larger in size than ε₂ in both, and no such range is 0.05 eV wide. Within that stretch it comes nearest at 2.23 eV, where ε is −4.2 + 21i across c and 4.4 + 22i along c."]}, "run_times": {"this_property": ["r²SCAN+rVV10 single point with independent-particle optics (9 atoms, 324 k-points, 152 bands, k·p interpolation between the k-points): 1.8 min on 4 vCPUs (AMD EPYC)."]}}